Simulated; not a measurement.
{"subject": "Diffusion of one Al adatom at an A step (with a square microfacet) of Ir(111)", "series": ["Adatoms at an A step (with a square microfacet) of Ir(111), in which the adatom changes", "Al adatoms at an A step (with a square microfacet) of metals' close-packed faces, in which the substrate's metal changes"], "substrate": "The cell has Ir₈₀ and one adatom, in 10.84 × 11.18 Å at 90°, and is 24.3 Å high. It was cut from the fcc crystal (a = 3.834 Å in r²SCAN+rVV10), with close-packed rows along x, and its lowest 40 atoms are held. The slab is the vicinal (3 2 2) face, whose straight steps have no kinks and lie only four or five rows apart. The clean slab was relaxed in each semilocal method, also from one random shake, which found nothing lower by over 0.02 eV. No other reconstruction was tried, whatever the real face does.", "method": {"r²SCAN+rVV10": "Plane-wave PAW in the DFT code, with a cutoff of 570 eV (the middle of a smooth one), 3 × 3 k-points centred on Γ, Gaussian smearing of 0.15 eV extrapolated to zero, and a dipole correction. Sites and saddles were run without spin, unless a test of each found a lower magnetic state. Each site and saddle is converged to 0.03 eV/Å on DFT's own forces, and each saddle's DFT curvature along its path is negative or nearly zero, unless a doubt says otherwise. Forces had an SCF tolerance of 1e-6 eV an atom, which is looser than the default. Each energy had the default, and the program's search for lower electronic states.", "PBEsol": "Converged in the same way at its own lattice constant (-0.1%), with a cutoff of 420 eV. Its points began at r²SCAN+rVV10's, and it had no search of its own for other sites or paths.", "RPBE": "Converged in the same way at its own lattice constant (+1.4%), with a cutoff of 420 eV. Its points began at r²SCAN+rVV10's, and it had no search of its own for other sites or paths.", "search": "The learned potential PET-MAD-S v1.6.0 and then PET-OMAD-S v1.0.0, corrected to this case's 30 r²SCAN+rVV10 points, proposed the structures. From 18 unlike places it found 7 sites and traced 12 paths between sites, and 3 exchanges with one surface atom, of which DFT followed the lowest if it came within about 0.6 eV of the hops. Every energy here is DFT's, but which sites a saddle joins, and the stability of each point in other directions, rest on that corrected potential.", "left_out": "The energies have no zero-point or thermal part, and no spin–orbit coupling. The cell is neutral, and the surface has no defects but those named."}, "known_errors": ["Against 5 measured barriers along steps, r²SCAN+rVV10's median error is 35% (0.27 eV), and against 10 measured Ehrlich–Schwoebel barriers it is 0.15 eV (120% of their mean size), with 0.68 eV the worst. PBEsol's are 39% and 136%, and RPBE's 30% and 98%. Always guessing the median measured value would err by 18% and 0.05 eV (44%), so both miss our marks. It was noticed afterwards that one measured descent probably counts from a trap at the step's brink. Counted so, r²SCAN+rVV10's median error falls to 0.10 eV (85%), which still misses. Real steps have kinks, at which descent can be easier. On flat faces, mostly of metals, r²SCAN+rVV10's barriers have a median error of 26% against 87 measurements, which misses our mark of 20%.", "Against 26 measured adsorption energies of metal atoms, nearly all on metals, r²SCAN+rVV10's median error is 26% (0.53 eV; always guessing the measured median gives 15%), and it binds too strongly in 21. That misses our mark of 10%.", "A harder search from other starts, begun on another potential, was made for 7 random cases of this sort (1 slower one had not ended, and may do worse). It changed none of 27 barriers by over 0.03 eV, and 1 more had a value in only one of the searches. Rearranged structures are only met by chance, and it met one over 0.1 eV below the usual search's lowest in none of those cases.", "In 4 random cases at steps, one more layer with a finer k-mesh and more vacuum changed barriers by a mean of 0.02 eV (4% of their mean size) and at most 0.05 eV, and adsorption energies by a mean of 0.01 eV (1% or less of their mean size) and at most 0.01 eV. It changed one case's Ehrlich–Schwoebel barriers by more, from +0.09 to -0.06 eV by a hop, and from -0.07 to -0.16 by exchange. Wider terraces weren't tried. "], "meanings": "An adsorption energy is from the clean slab and the free atom, and is negative where the atom binds. The terrace's hop runs along the step, between the first and second rows behind the edge's own. A barrier for descending counts from the lowest site at the brink, or from the terrace's if the brink has none. An Ehrlich–Schwoebel barrier is the descent's saddle less that of the terrace's hop. In an exchange the adatom takes the place of an atom of the edge, and pushes it out to the step's foot. Exchange on the terrace and along the foot isn't covered, though on some (100) faces it is the terrace's easier move.", "energies_eV": {"barrier for hopping on the terrace": {"r²SCAN+rVV10": 0.266, "PBEsol": 0.239, "RPBE": 0.222}, "barrier for hopping along the step's foot": {"r²SCAN+rVV10": 0.858, "PBEsol": 0.83, "RPBE": 0.794}, "barrier for descending by a hop": {"r²SCAN+rVV10": 0.223, "PBEsol": 0.215, "RPBE": 0.175}, "Ehrlich–Schwoebel barrier, by a hop": {"r²SCAN+rVV10": 0.02, "PBEsol": 0.003, "RPBE": -0.015}, "barrier for descending by exchange": {"r²SCAN+rVV10": 0.616, "PBEsol": 0.694, "RPBE": 0.521}, "Ehrlich–Schwoebel barrier, by exchange": {"r²SCAN+rVV10": 0.414, "PBEsol": 0.483, "RPBE": 0.331}, "energy at the step's foot, from the terrace": {"r²SCAN+rVV10": -1.469, "PBEsol": -1.464, "RPBE": -1.286}, "adsorption energy at the step's foot": {"r²SCAN+rVV10": -6.273, "PBEsol": -6.193, "RPBE": -5.269}}, "agreement_between_methods": ["The barrier for hopping along the step's foot spans 0.064 eV among these 3 methods, or 8% of their mean size.", "The adsorption energy at the step's foot spans 1.004 eV among these 3 methods, or 17% of their mean size.", "Of descent by a hop and descent by exchange, descent by a hop is lower in r²SCAN+rVV10, PBEsol and RPBE."], "rates_per_second": {"about": "At 25, 100, 250 and 400 °C, for crossing one copy of that saddle from the site that its barrier counts from, by transition-state theory with no tunnelling or recrossing. Every method takes r²SCAN+rVV10's prefactors, which treat the adatom alone, on a held slab, as a quantum harmonic oscillator. The prefactors haven't been checked against measurements, and an error of 0.1 eV in a barrier changes a rate 49-fold at 25 °C and 5.6-fold at 400 °C.", "hopping on the terrace": {"prefactor": "4.8e12, 4.7e12, 4.7e12, 4.7e12 (from vibrations of 5.8, 5.8 and 10.0 THz at the site, and 7.3 and 9.8 THz across the saddle)", "r²SCAN+rVV10": "1.5e8, 1.2e9, 1.3e10, 4.8e10", "PBEsol": "4.4e8, 2.8e9, 2.4e10, 7.6e10", "RPBE": "8.4e8, 4.8e9, 3.4e10, 1.0e11", "fastest_over_slowest": "5.5, 3.9, 2.7, 2.1"}, "hopping along the step's foot": {"prefactor": "9.0e12, 8.8e12, 8.7e12, 8.6e12 (from vibrations of 6.8, 6.9 and 9.3 THz at the site, and 4.9 and 10.4 THz across the saddle)", "r²SCAN+rVV10": "2.8e-2, 2.3e1, 4.7e4, 3.2e6", "PBEsol": "8.4e-2, 5.4e1, 8.7e4, 5.3e6", "RPBE": "3.4e-1, 1.7e2, 1.9e5, 9.8e6", "fastest_over_slowest": "12, 7.3, 4.1, 3"}, "descending by a hop": {"prefactor": "4.7e12, 4.7e12, 4.7e12, 4.7e12 (from vibrations of 5.3, 5.7 and 10.1 THz at the site, and 6.7 and 9.9 THz across the saddle)", "r²SCAN+rVV10": "8.1e8, 4.6e9, 3.3e10, 1.0e11", "PBEsol": "1.1e9, 5.9e9, 4.0e10, 1.1e11", "RPBE": "5.2e9, 2.0e10, 9.6e10, 2.3e11", "fastest_over_slowest": "6.5, 4.4, 2.9, 2.3"}, "descending by exchange": {"prefactor": "4.8e12, 4.7e12, 4.7e12, 4.7e12 (assumed to be that for hopping on the terrace, so these rates may be tenfold off or more)", "r²SCAN+rVV10": "1.8e2, 2.3e4, 5.5e6, 1.2e8", "PBEsol": "8.9e0, 2.0e3, 9.7e5, 3.0e7", "RPBE": "7.5e3, 4.4e5, 4.5e7, 5.9e8", "fastest_over_slowest": "8.4e2, 2.2e2, 46, 20"}}, "sites_and_saddles_in_r²SCAN+rVV10": {"terrace site": {"nearest_neighbours_A": "3 Ir at 2.43", "distance_beyond_the_edge's_row_A": -3.0, "height_over_the_edge's_row_A": 1.88, "most_displaced_atom_of_the_slab": "Ir, by 0.11 Å", "adatom's_Bader_charge_e": 1.48, "adatom's_Hirshfeld_moment_muB": 0.0, "change_in_the_work_function_eV": -0.43, "atoms_around_the_adatom_A": "Al 0.00 0.00 0.00; Ir 1.43 -1.15 -1.59; Ir -1.43 -1.15 -1.59; Ir 0.00 1.27 -2.08; Ir 0.00 -3.35 -1.24; Ir 2.73 1.18 -2.11; Ir -2.73 1.18 -2.11; Ir 0.00 -0.78 -3.93"}, "saddle on the terrace": {"energy_over_the_terrace_site_eV": 0.266, "nearest_neighbours_A": "1 Ir at 2.37, 1 Ir at 2.38", "distance_beyond_the_edge's_row_A": -3.42, "height_over_the_edge's_row_A": 1.98, "most_displaced_atom_of_the_slab": "Ir, by 0.12 Å", "adatom's_Bader_charge_e": 1.35, "adatom's_Hirshfeld_moment_muB": 0.0, "change_in_the_work_function_eV": -0.43, "adatom's_rough_share_of_the_motion_along_the_path": 0.96, "atoms_around_the_adatom_A": "Al 0.00 0.00 0.00; Ir 0.67 -1.61 -1.61; Ir -0.77 0.84 -2.09; Ir 1.97 0.75 -2.07; Ir -2.11 -1.54 -1.63; Ir 3.35 -1.54 -1.67; Ir -0.75 -3.78 -1.26; Ir 0.62 3.09 -2.59; Ir -3.47 0.75 -2.12; Ir -0.73 -1.20 -3.94"}, "site at the brink": {"energy_over_the_terrace_site_eV": 0.064, "nearest_neighbours_A": "2 Ir at 2.43, 1 Ir at 2.45", "distance_beyond_the_edge's_row_A": -0.6, "height_over_the_edge's_row_A": 1.86, "most_displaced_atom_of_the_slab": "Ir, by 0.12 Å", "adatom's_Bader_charge_e": 1.43, "adatom's_Hirshfeld_moment_muB": 0.0, "change_in_the_work_function_eV": -0.41, "atoms_around_the_adatom_A": "Al 0.00 0.00 0.00; Ir -1.44 -1.03 -1.66; Ir 1.44 -1.03 -1.66; Ir 0.00 1.31 -2.07; Ir -2.73 1.26 -2.12; Ir 2.73 1.26 -2.12; Ir 0.00 -0.77 -3.90"}, "saddle of the descent by a hop": {"energy_over_the_terrace_site_eV": 0.286, "nearest_neighbours_A": "2 Ir at 2.38", "distance_beyond_the_edge's_row_A": 0.36, "height_over_the_edge's_row_A": 1.92, "most_displaced_atom_of_the_slab": "Ir, by 0.08 Å", "adatom's_Bader_charge_e": 1.27, "adatom's_Hirshfeld_moment_muB": 0.0, "change_in_the_work_function_eV": -0.46, "adatom's_rough_share_of_the_motion_along_the_path": 0.99, "atoms_around_the_adatom_A": "Al 0.00 0.00 0.00; Ir -1.42 -0.04 -1.91; Ir 1.42 -0.04 -1.91; Ir 0.00 2.18 -2.35; Ir 0.00 0.16 -4.16; Ir -2.72 2.20 -2.37; Ir 2.72 2.20 -2.37"}, "saddle of the descent by exchange": {"energy_over_the_terrace_site_eV": 0.68, "nearest_neighbours_A": "1 Ir at 2.33, 1 Ir at 2.37, 1 Ir at 2.57, 1 Ir at 2.76", "distance_beyond_the_edge's_row_A": -0.6, "height_over_the_edge's_row_A": 1.3, "most_displaced_atom_of_the_slab": "Ir, by 1.17 Å, with its neighbours 1 Al at 2.33, 1 Ir at 2.42, 1 Ir at 2.45, 1 Ir at 2.71 Å", "adatom's_Bader_charge_e": 1.7, "adatom's_Hirshfeld_moment_muB": 0.0, "change_in_the_work_function_eV": -0.32, "adatom's_rough_share_of_the_motion_along_the_path": 0.33, "atoms_around_the_adatom_A": "Al 0.00 0.00 0.00; Ir 1.21 -1.77 -0.93; Ir -0.88 1.52 -1.59; Ir -2.16 -0.86 -1.11; Ir 1.86 1.37 -1.51; Ir -0.83 -0.65 -3.36; Ir 3.43 -0.84 -1.10; Ir 1.85 -0.67 -3.32; Ir -3.53 1.37 -1.57; Ir 0.52 1.66 -3.82"}, "site at the step's foot": {"energy_over_the_terrace_site_eV": -1.469, "nearest_neighbours_A": "2 Ir at 2.49, 2 Ir at 2.59, 1 Ir at 2.68", "distance_beyond_the_edge's_row_A": 2.23, "height_over_the_edge's_row_A": -0.08, "most_displaced_atom_of_the_slab": "Ir, by 0.11 Å", "adatom's_Bader_charge_e": 1.73, "adatom's_Hirshfeld_moment_muB": 0.0, "change_in_the_work_function_eV": -0.16, "atoms_around_the_adatom_A": "Al 0.00 0.00 0.00; Ir -1.40 0.09 -2.06; Ir 1.40 0.09 -2.06; Ir -1.37 2.17 -0.34; Ir 1.37 2.17 -0.34; Ir 0.00 -2.17 -1.58; Ir 0.00 2.39 -2.58; Ir -2.73 -2.19 -1.68; Ir 2.73 -2.19 -1.68"}, "saddle along the step's foot": {"energy_over_the_terrace_site_eV": -0.611, "nearest_neighbours_A": "1 Ir at 2.36, 2 Ir at 2.66, 1 Ir at 2.70", "distance_beyond_the_edge's_row_A": 2.83, "height_over_the_edge's_row_A": -0.14, "most_displaced_atom_of_the_slab": "Ir, by 0.19 Å", "adatom's_Bader_charge_e": 1.53, "adatom's_Hirshfeld_moment_muB": 0.0, "change_in_the_work_function_eV": -0.19, "adatom's_rough_share_of_the_motion_along_the_path": 0.99, "atoms_around_the_adatom_A": "Al 0.00 0.00 0.00; Ir 0.00 0.75 -2.24; Ir -1.37 -1.57 -1.65; Ir 1.37 -1.57 -1.65; Ir 0.00 2.67 -0.40; Ir -2.73 0.69 -2.08; Ir 2.74 0.69 -2.08; Ir -2.72 2.77 -0.41; Ir 2.72 2.77 -0.41; Ir 0.00 -3.92 -1.26; Ir 0.00 -1.26 -4.01"}}, "clean_surface": {"work_function_eV": {"r²SCAN+rVV10": 5.49, "PBEsol": 5.48, "RPBE": 5.22}}, "free_atom": {"moment_muB": {"r²SCAN+rVV10": 1.0, "PBEsol": 1.0, "RPBE": 1.0}}, "run_times": ["r²SCAN+rVV10 relaxation of a bulk metal in the DFT code (1 atoms): 12 s on 8 vCPUs (AMD EPYC).", "r²SCAN+rVV10 relaxation of a clean slab (80 atoms): 1,100 s on 16 vCPUs (AMD EPYC).", "search for sites and paths on the learned potential PET-MAD-S v1.6.0 (81 atoms): 463 s on 8 vCPUs (Intel Xeon).", "r²SCAN+rVV10 single points that steer the search in the DFT code, 3 runs (81 atoms): 16 to 24 s each on one H100.", "search for sites and paths on the learned potential PET-OMAD-S v1.0.0, corrected to the DFT points so far, 2 runs (81 atoms): 310 to 313 s each on 8 vCPUs (AMD EPYC).", "r²SCAN+rVV10 points that settle a minimum, and its search for lower states, in the DFT code, 3 runs (81 atoms): 63 to 77 s each on one H100.", "r²SCAN+rVV10 points that settle a saddle, and its search for lower states, in the DFT code, 4 runs (81 atoms): 61 to 81 s each on one H100.", "r²SCAN+rVV10 single point of a clean slab, with the search for lower states, in the DFT code (80 atoms): 826 s on 16 vCPUs (AMD EPYC).", "r²SCAN+rVV10 states of a free atom in the DFT code (1 atoms): 332 s on 8 vCPUs (AMD EPYC).", "r²SCAN+rVV10 single points for the adatom's vibrations in the DFT code, 6 runs (81 atoms): 27 to 41 s each on one H100.", "PBEsol relaxation of a bulk metal in the DFT code (1 atoms): 8 s on 8 vCPUs (AMD EPYC).", "PBEsol relaxation of a clean slab, 2 runs (80 atoms): 39 to 290 s each on 16 vCPUs (AMD EPYC).", "PBEsol single point of a clean slab, with the search for lower states, in the DFT code (80 atoms): 305 s on 16 vCPUs (AMD EPYC).", "PBEsol states of a free atom in the DFT code (1 atoms): 65 s on 8 vCPUs (AMD EPYC).", "PBEsol points that settle a minimum, and its search for lower states, in the DFT code, 3 runs (81 atoms): 27 to 31 s each on one H100.", "PBEsol points that settle a saddle, and its search for lower states, in the DFT code, 4 runs (81 atoms): 32 to 49 s each on one H100.", "RPBE relaxation of a bulk metal in the DFT code (1 atoms): 9 s on 8 vCPUs (AMD EPYC).", "RPBE relaxation of a clean slab, 2 runs (80 atoms): 39 to 423 s each on 16 vCPUs (AMD EPYC).", "RPBE single point of a clean slab, with the search for lower states, in the DFT code (80 atoms): 300 s on 16 vCPUs (AMD EPYC).", "RPBE states of a free atom in the DFT code (1 atoms): 41 s on 8 vCPUs (AMD EPYC).", "RPBE points that settle a minimum, and its search for lower states, in the DFT code, 3 runs (81 atoms): 28 to 39 s each on one H100.", "RPBE points that settle a saddle, and its search for lower states, in the DFT code, 4 runs (81 atoms): 30 to 52 s each on one H100."]}